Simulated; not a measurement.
{"formula": "V3Zn2", "space_group": "I4/mmm", "property": "relaxed structure and formation energy", "method": {"name": "r²SCAN", "program": "dft", "known_error": "On magnetic metals in our tests, it missed measured formation enthalpies by 0.08 eV per atom and volumes by 2% on average. Its competing phases and elements may have used any of our builds. Put on one zero, their energies agreed within 0.13 meV per atom in nine of ten, but about one magnetic run in fifty ended in another state."}, "notes": ["A learned potential took the relaxation's first steps, and DFT finished it. No distortion of lower symmetry was looked for, except any that an order of spins or orbitals brings, so the crystal may be unstable against one.", "The hull is built from a list of measured and predicted phases of these elements, in the same method. Most of those were relaxed by a learned potential and then loosely by DFT, which in a few left the potential's cell as it was.", "In our tests the cohesive energies of 22 transition metals missed by 0.4 eV per atom on average, and a compound carries its elements' errors in proportion.", "The states at the Fermi level are averaged over about 0.1 eV.", "A label such as V1 counts that element's sites, in the structure's order.", "The formation energy is relative to bcc V and hcp Zn.", "Our list of phases has no other structure of this formula, so none was compared.", "r²SCAN can give a metal moments that are too large, or that the real one lacks, and can choose the wrong order."], "caution": "Some of these results are doubtful; see the notes after them.", "values": {"formation_energy_eV_per_atom": -0.086, "energy_above_hull_meV_per_atom": 0, "cohesive_energy_eV_per_atom": 3.48, "band_gap_eV": 0.0, "states_at_fermi_level_per_eV_per_atom": 0.64, "unenhanced_sommerfeld_coefficient_mJ_per_K2_per_mol_of_atoms": 1.51, "density_g_per_cm3": 6.87, "volume_Å3_per_atom": 13.72, "magnetic_order": "antiferromagnetic", "kind_of_order_is_decided_in_this_method": true, "net_moment_μB_per_formula_unit": 0.0, "dimensions_of_bonding": 3, "is_polar": false, "nearest_neighbours_Å": {"V–V": 2.56, "Zn–Zn": 2.56}, "neighbours": {"V1": "4 V at 2.56 Å and 8 Zn at 2.75 Å [cuboctahedron]", "V2": "8 V (4 at 2.56 and 4 at 2.80 Å) and 4 Zn at 2.77 Å [cuboctahedron]", "Zn": "4 Zn at 2.56 Å and 8 V (4 at 2.75 and 4 at 2.77 Å) [cuboctahedron]"}, "lowest_mixture_of_other_formulas": [{"formula": "V2Zn", "space_group": "Fmmm", "share_of_atoms": 0.8, "formation_energy_eV_per_atom": -0.064, "structure_is_from": "Alexandria"}, {"formula": "VZn2", "space_group": "I4/mmm", "share_of_atoms": 0.2, "formation_energy_eV_per_atom": -0.12, "structure_is_from": "Alexandria"}], "energy_above_that_mixture_meV_per_atom": -11}, "structure": {"cell": {"a": 2.559, "c": 20.95}, "sites": [["V", "2a", 0, 0, 0], ["V", "4e", 0, 0, 0.199], ["Zn", "4e", 0, 0, 0.4012]], "relaxed_in": "r²SCAN", "before_relaxation": {"source": "a calculated one from the Alexandria database", "space_group": "I4/mmm", "cell": {"a": 2.548, "c": 20.992}, "sites": [["V", "2a", 0, 0, 0], ["V", "4e", 0, 0, 0.1997], ["Zn", "4e", 0, 0, 0.4013]]}}, "notes_on_the_results": {"notes": ["The relaxed crystal is itself among the listed phases, one from Alexandria.", "In its magnetic order, a distortion strains the crystal by up to 2.9%, which is averaged out in the structure that is given."]}, "run_times": {"relaxation_and_ground_state": ["The learned potential PET-OMat, first guess at the structure, which DFT may not use (5 atoms): 10 s on 4 vCPUs (AMD EPYC).", "r²SCAN single point, 13 runs: from 6 s (5 atoms, 484 k-points, light settings) to 35 s (10 atoms, 256 k-points, spin-polarised, light settings) on 4 vCPUs (AMD EPYC), summing to 2.7 min.", "r²SCAN single point, 4 runs (10 atoms): from 9 s (324 k-points, spin-polarised, light settings) to 14 s (630 k-points, spin-polarised) on 16 vCPUs (AMD EPYC), summing to 44 s.", "r²SCAN relaxation, 3 runs (5 atoms): from 11 s (675 k-points, 6 steps) to 15 s (1,323 k-points, 4 steps) on 4 vCPUs (AMD EPYC), summing to 39 s.", "r²SCAN relaxation (10 atoms, 288 k-points, spin-polarised, 8 steps): 18 s on 16 vCPUs (AMD EPYC).", "r²SCAN single point with band energies (10 atoms, 630 k-points, bands at 280 k-points, spin-polarised): 20 s on 16 vCPUs (AMD EPYC).", "Together these used 36 vCPU-minutes."]}}